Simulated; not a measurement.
{"step": "Ni(acac)2* → Ni(CH3C(O)CC(CH3)O)(acac)* + H*", "covered_by": "CH3*, 4 in the cell, or 2.4 a nm²", "abbreviations": {"acac": "acetylacetonate, C5H7O2"}, "face": "NiAl(110)", "about": "Part of a network of reactions for the thermal atomic layer deposition of NiAl on itself. The slab was cut from the crystal at rev-vdW-DF2's lattice (a = 2.881 Å), and is 6.2 Å thick, with its lowest 50% of atoms held and Al and Ni outermost. In rev-vdW-DF2 it had the lowest surface energy of 8 endings of 5 low-index faces that aren't polar, each in its smallest cell, at chemical potentials midway between those of the film's equilibria with its two neighbouring solids. In rev-vdW-DF2's tests of this slab with Cl, CO and an adatom, a finer k-mesh than the energies' moved an energy of adsorption by up to 0.02 eV (1.2%), a wider cell (where the site was the same) by 0.01 eV (1.1%), and more held layers by 0.04 eV (2.9%), where the percentages are of those energies' mean size.", "method": "Plane-wave PAW DFT in our DFT code. rev-vdW-DF2 made the structures and vibrations, from starts that learned potentials proposed, and r²SCAN+rVV10, optB88-vdW and RPBE are single points on those structures. optB88-vdW is close kin to rev-vdW-DF2, so their agreement shows little. RPBE has no dispersion, so it binds large fragments too weakly, to the slab and to each other. A star marks what is adsorbed. Energies are electronic, with no zero-point energy unless they say so. PET-MAD ran with D3 dispersion. The slab is Al56Ni56, with its lowest 56 atoms held, in a cell of 1.64 nm² by 25 Å, with a dipole correction. Its k-mesh is 2×2 shifted for structures and 3×3 for energies, which are extrapolated from a Gaussian smearing of 0.2 eV. Each energy had a search for lower electronic states. rev-vdW-DF2's also tested for a magnet, and the other methods have spin only where it found one. In a bond or a structure the slab's atoms are marked (s) and the layer's (l), and z is from the slab's highest atom under the layer alone. Atoms count as bonded within 1.22 times the sum of their covalent radii plus 0.1 Å, and hollows of different stacking aren't told apart. Wavenumbers are with the slab held still, so by the reduced mass the stretch of a bond to one of its atoms is too low, by up to about half where that atom is much the lighter. The layer is held still too, so the stretch of a heavy atom's bond to one of its light atoms can be several times too low. The layer's copies are spectators, and whatever the equation names is added to them. Every structure has that same count, which stay whole on the slab but are arranged anew, and its energy is taken against the layer alone, as its own search arranged it, which needn't be the lowest way. What is added can squeeze the spectators into the rest of a small cell, which can cost more than on a wide face at this coverage. Only a metal atom that is added, bare or in a complex, may bond to spectators, and not if one of its ligands is their like. Any other bond to one counts as another species, and so as another step. Whether such a layer would form, or last at a process's temperature, isn't tested here. Each reactant and product is at its lowest found, in a cell of its own with the whole layer. But Ni(acac)2* was sought by landing the free molecule, so a lower form may lie behind a barrier. A path may pass through such a form, and the values still count from the given one.", "the_layer_alone_in_rev-vdW-DF2": {"copies_by_their_bonds": {"C to 1 Al": 2, "C to 1 Al and 1 Ni": 2}}, "search": "The learned potential PET-MAD began 18 scans and 40 guesses with the bonds half made, tried tops in 64 further arrangements of the spectators, and refined the lowest. DFT tried 3 of its lowest paths, and a lower one may exist. Moves between sites, of the spectators too, are taken to be faster than the step.", "known_errors": ["Against 15 barriers of small molecules on Ru, Rh, Ir and NiAl, derived from measurements (three are those of functionals that match molecular beams, one of them RPBE), the mean absolute error was 0.41 eV (46% of the mean size) in rev-vdW-DF2, 0.50 (55%) in r²SCAN+rVV10, 0.35 (39%) in optB88-vdW and 0.16 (18%) in RPBE. On average rev-vdW-DF2 put the 7 from the gas 0.56 eV (77%) too low, the 5 splittings on the surface 0.29 eV (31%) too low and the 3 recombinations 0.28 eV (22%) too high. In rev-vdW-DF2, 29 differences between them of over 0.2 eV (0.87 on average) were 58% off, and 86% had the right sign. So rev-vdW-DF2 missed our pass mark (0.2 eV and 25%, with differences under 50% off and 85% right in sign). RPBE met it. Trends between faces are barely tested. No measured case had a halogen, a precursor or a large ligand, or was on Mo or a silicide.", "In all 26 whole reactions that were checked against tabulated enthalpies (of metal halides, carbonyls and RuO₄), all four methods put the way from the gaseous precursor to the film too far uphill, by a mean 1.6 to 1.9 eV a molecule (47% to 57% of the mean size). Their spread doesn't show this error, and how it's shared among the steps is unknown.", "That check is of clean faces. Among spectators only two values were checked, water's binding among O on Ru and CO's barrier to burning among O on Rh (with 0.44 of a layer, against the measured 0.5), and the mean absolute error was 0.18 eV (20% of the mean size) in rev-vdW-DF2, 0.33 (37%) in r²SCAN+rVV10, 0.18 (21%) in optB88-vdW and 0.27 (30%) in RPBE. These are too few for a pass.", "A lower arrangement may exist. A fragment that is no step's reactant has seldom had such a start.", "Of 161 random states and tops on covered faces, a search twice as long from another seed found one lower by over 0.1 eV for 29 (18%), by 1.12 eV at most, and only a higher one for 25. It found one for 1 of the 2 that had none.", "In 14 random cases with no spin in the narrower cells, VASP's r²SCAN+rVV10 gave the saddles' heights over their two ends within 0.008 eV of this program's on average (1.0% of their mean size), and 0.04 eV at worst."], "outcome": "The top is a saddle that was converged on DFT's forces, with a negative curvature along its mode. DFT relaxations from its two sides gave the structures before and after it. Those could stop at 0.05 eV/Å, so either may be a shelf and no true minimum.", "top_above_the_reactants_eV": {"covered": {"rev-vdW-DF2": 1.85, "r²SCAN+rVV10": 2.12, "optB88-vdW": 2.1, "RPBE": 2.33, "range": "0.48 eV, 23% of their mean size (0.27 eV without RPBE)"}, "clean": {"rev-vdW-DF2": 1.68, "r²SCAN+rVV10": 2.02, "optB88-vdW": 1.84, "RPBE": 2.39}}, "top_above_the_free_molecule_eV": {"covered": {"rev-vdW-DF2": 0.06, "r²SCAN+rVV10": -0.24, "optB88-vdW": 0.04, "RPBE": 2.71, "range": "2.95 eV, 387% of their mean size (0.30 eV without RPBE)", "signs": "differ"}, "clean": {"rev-vdW-DF2": -0.09, "r²SCAN+rVV10": -0.33, "optB88-vdW": -0.19, "RPBE": 2.46}}, "rise_of_the_top_from_the_clean_face_eV": {"rev-vdW-DF2": 0.15, "r²SCAN+rVV10": 0.08, "optB88-vdW": 0.22, "RPBE": 0.25, "range": "0.17 eV, 97% of their mean size (0.14 eV without RPBE)", "signs": "agree"}, "rates": {"about": "By transition-state theory, at kT/h over the highest in free energy of the top and the two sides, with no tunnelling, diffusion or count of equivalent paths. Where two fragments meet, a constant is per site, and is to be multiplied by both coverages. The adsorbate's atoms vibrate harmonically on a rigid slab, with imaginary modes and those under 50 cm⁻¹ raised to that, which understates the entropy of what is loosely bound. They leave out the layer's own vibrations and the entropy of its arrangements. The products apart have no energy here, so no rise to them is counted.", "°C": [200, 300, 400], "forward": {"rev-vdW-DF2_zero_point_change_to_the_top_eV": -0.13, "rev-vdW-DF2_prefactor_over_the_top_at_300_°C_per_s": "3.7e+11", "log10_rate_constant_per_s": {"rev-vdW-DF2": [-6.8, -3.6, -1.4], "r²SCAN+rVV10": [-9.7, -6.0, -3.4], "optB88-vdW": [-9.4, -5.8, -3.2], "RPBE": [-11.9, -7.8, -4.9], "range": [5.1, 4.2, 3.5], "range_without_RPBE": [2.9, 2.4, 2.0]}}, "from_the_gas": {"about": "Of an ideal gas that is trapped at every collision, and then either leaves or takes this step, on 15 sites a nm². It assumes a free way to where the path begins, which may be a ready hole in the layer, so the real chance may be orders of magnitude lower.", "collisions_per_site_and_s_at_10_Pa": [5000.0, 4600.0, 4200.0], "log10_chance_per_collision_if_the_way_in_is_free": {"rev-vdW-DF2": [-6.2, -6.2, -6.3], "r²SCAN+rVV10": [-2.9, -3.6, -4.0], "optB88-vdW": [-5.9, -6.0, -6.1], "RPBE": [-34.4, -29.5, -26.1], "range": [31.5, 25.9, 22.1], "range_without_RPBE": [3.3, 2.6, 2.3]}}}, "in_rev-vdW-DF2": {"apart": {"Ni(acac)2*": "Ni to 2 Al and 2 Ni; O to 1 Al (×2)"}, "along_the_path": {"before": {"eV_against_the_top_on_the_structures_mesh": -0.19, "parting_C8–H9_Å": 1.18, "bonded": "C to 1 Al and 1 Ni; H to 1 Ni; C to 1 Ni; O to 1 Al"}, "top": {"eV_against_the_top_on_the_structures_mesh": 0.0, "parting_C8–H9_Å": 1.55, "bonded": "C to 1 Al and 1 Ni; H to 1 Ni; C to 1 Ni; O to 1 Al"}, "after": {"eV_against_the_top_on_the_structures_mesh": -0.88, "parting_C8–H9_Å": 2.94, "bonded": "C to 1 Al and 1 Ni; H to 1 Al and 2 Ni; C to 1 Ni; O to 1 Al"}}, "at_the_top": {"bonds_to_the_slab_Å": {"C8–Al(s)": [2.05], "C8–Ni(s)": [2.12], "H9–Ni(s)": [1.5], "C10–Ni(s)": [2.03], "O15–Al(s)": [1.88]}, "own_bonds_Å": {"C2–C6": 1.49, "Ni1–O7": 1.91, "C6–O7": 1.26, "C6–C8": 1.48, "C8–C10": 1.53, "C10–C11": 1.52, "Ni1–O15": 1.92, "C10–O15": 1.45, "C16–C20": 1.5, "Ni1–O21": 1.85, "C20–O21": 1.28, "C20–C22": 1.4, "C22–C24": 1.4, "C24–C25": 1.5, "Ni1–O29": 1.85, "C24–O29": 1.29}, "bader_charge_e": -1.51, "bader_charges_e": {"Ni1": 0.96, "C2": -0.0, "C6": 0.79, "O7": -1.08, "C8": -0.7, "C10": 0.26, "C11": 0.03, "O15": -1.19, "C16": 0.01, "C20": 0.74, "O21": -1.08, "C22": -0.05, "C24": 0.72, "C25": 0.01, "O29": -1.08}, "work_function_eV": {"the_layer_alone": 4.51, "with_it": 3.96}, "wavenumbers_cm-1": "857i 39 42 65 74 84 91 96 104 113 155 160 165 174 187 200 217 233 252 260 268 270 318 348 357 398 431 440 457 478 525 547 591 612 636 651 678 699 725 764 769 855 914 934 937 979 992 995 1003 1008 1014 1016 1045 1103 1174 1203 1268 1331 1335 1338 1339 1380 1389 1405 1406 1413 1415 1421 1426 1434 1477 1507 1518 1880 2893 2894 2901 2923 2954 2972 2993 3000 3002 3033 3044 3044 3105", "to_the_nearest_spectators_Å": ["H13–H(l) 2.15", "H26–H(l) 2.33", "H13–H(l) 2.55"], "structure_Å": "Ni1 0.00 0.00 2.75; C2 -2.16 3.57 3.14; H3 -3.14 3.42 3.63; H4 -1.45 3.98 3.87; H5 -2.34 4.29 2.32; C6 -1.68 2.27 2.59; O7 -0.85 1.62 3.29; C8 -2.20 1.69 1.33; H9 -0.72 1.33 1.03; C10 -2.62 0.23 1.54; C11 -3.58 0.02 2.70; H12 -3.05 0.16 3.67; H13 -4.01 -0.99 2.70; H14 -4.41 0.74 2.65; O15 -1.48 -0.64 1.72; C16 3.84 1.08 3.83; H17 3.56 1.91 4.50; H18 4.14 1.52 2.86; H19 4.69 0.53 4.25; C20 2.66 0.19 3.58; O21 1.55 0.80 3.37; C22 2.80 -1.21 3.59; H23 3.76 -1.63 3.88; C24 1.76 -2.10 3.30; C25 1.96 -3.57 3.48; H26 1.09 -4.01 3.99; H27 2.05 -4.06 2.49; H28 2.88 -3.79 4.05; O29 0.60 -1.75 2.85; Al(s) -3.37 2.60 -0.08; Ni(s) -0.94 1.84 -0.37; Ni(s) -3.38 -0.08 -0.32; Al(s) -0.97 -0.88 -0.07; H(l) -3.06 -2.78 1.97; H(l) -0.27 -5.12 2.46; H(l) -6.21 -1.91 1.80"}}, "notes": ["In RPBE the reactant lies above the free molecule at this structure, so barriers and rates from that state mean little there."], "doubts": ["The barrier to getting through the layer from the gas has no estimate here, and may be what limits this step."], "run_times": ["a search for a fragment's layers with the learned potential PET-MAD (208 atoms): 7,229 s on 16 vCPUs (AMD EPYC).", "anneals by molecular dynamics, and relaxations with a learned potential, and not DFT (128 atoms): 159 s on one shared H100.", "relaxations with a learned potential, and not DFT (128 atoms): 1 s on one shared H100.", "rev-vdW-DF2 relaxation of a slab in our DFT code, 4 runs (128 atoms): 137 to 263 s each on 16 vCPUs (AMD EPYC, Intel Xeon).", "rev-vdW-DF2 single point on a slab in our DFT code, with a search for lower electronic states, 4 runs (128 to 157 atoms): 202 to 405 s each on 16 vCPUs (AMD EPYC, Intel Xeon).", "a search for a fragment's poses with the learned potential PET-MAD (141 atoms): 1,424 s on 16 vCPUs (AMD EPYC).", "a search for a step's saddles with the learned potential PET-MAD, 2 runs (141 to 157 atoms): 2,916 to 3,708 s each on 16 vCPUs (AMD EPYC).", "a search for a fragment's poses among spectators with the learned potential PET-MAD (157 atoms): 868 s on 16 vCPUs (Intel Xeon).", "rev-vdW-DF2 search for a saddle and its ends in our DFT code, with the learned potential PET-MAD choosing the steps (157 atoms): 2,807 s on 16 vCPUs (Intel Xeon).", "r²SCAN+rVV10 single point on a slab in our DFT code, with a search for lower electronic states, 2 runs (128 to 157 atoms): 273 to 784 s each on 16 vCPUs (AMD EPYC, Intel Xeon).", "optB88-vdW single point on a slab in our DFT code, with a search for lower electronic states, 2 runs (128 to 157 atoms): 128 to 210 s each on 16 vCPUs (Intel Xeon).", "RPBE single point on a slab in our DFT code, with a search for lower electronic states, 2 runs (128 to 157 atoms): 206 to 259 s each on 16 vCPUs (Intel Xeon).", "rev-vdW-DF2 force constants of an adsorbate by finite differences in our DFT code, 5 runs (157 atoms): 1,048 to 2,174 s each on 16 vCPUs (AMD EPYC, Intel Xeon)."]}